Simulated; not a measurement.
{"formula": "AgRuO4", "space_group": "P-1", "property": "effective masses", "method": {"name": "r²SCAN without spin–orbit coupling or phonons, as the bare bands' conductivity masses, averaged over each edge's carriers at 300 K", "program": "The DFT code and BoltzTraP2 26.3.1"}, "notes": ["A carrier's mass is the harmonic mean over directions.", "The distance to the next band is the least at one k-point, among the states within 0.1 eV of the edge.", "The moments are held in their order, which a real crystal may have lost at 300 K. Another order, even of nearly the same energy, can halve or double a heavy mass.", "Coordinates of k are in the reciprocal axes of the conventional cell.", "The remaining notes are on the crystal's structure and ground state.", "r²SCAN can choose the wrong magnetic order, or give one to a crystal that really has none."], "caution": "Some of these results are doubtful; see the notes after them.", "structure": {"cell": {"a": 4.906, "b": 5.379, "c": 6.427, "alpha": 68.25, "beta": 74.35, "gamma": 88.49}, "sites": [["Ag", "2i", 0.146, 0.3538, 0.296], ["Ru", "2i", 0.2961, 0.0986, 0.832], ["O", "2i", -0.0021, 0.1627, 0.0928], ["O", "2i", 0.1991, 0.3788, 0.6229], ["O", "2i", 0.4252, 0.7666, 0.0898], ["O", "2i", 0.4381, -0.0006, 0.4131]], "relaxed_in": "r²SCAN", "starting_structure": "a calculated one from the Alexandria database"}, "values": {"electron_mass_mₑ": 3.1, "electron_masses_by_direction_mₑ": {"at 10° from [1−11]": 1.8, "at 12° from [11−1]": 3.5, "at 10° from [011]": 9.8}, "electron_density_of_states_mass_mₑ": 5.7, "effective_density_of_conduction_states_at_300_K_per_cm3": 3.4e+20, "conduction_bottom_at": "near k = (−0.03, 0.32, 0.21)", "distance_to_the_next_conduction_band_of_its_spin_eV": 0.19, "hole_mass_mₑ": 1.5, "hole_masses_by_direction_mₑ": {"at 18° from [1−10]": 0.68, "at 7° from [101]": 2.5, "at 12° from [11−1]": 10}, "hole_density_of_states_mass_mₑ": 4.7, "effective_density_of_valence_states_at_300_K_per_cm3": 2.5e+20, "valence_top_at": "near k = (−0.31, 0.17, 0.4)", "distance_to_the_next_valence_band_of_its_spin_eV": 0.34}, "ground_state": {"method": "r²SCAN", "program": "dft", "energy_above_hull_meV_per_atom": 49, "magnetic_order": "antiferromagnetic"}, "notes_on_the_results": {"notes": ["HSE06 puts the valence top near k = (−0.2, 0.37, 0.26), so the holes' masses may differ from these.", "The gap of these bands, 0.38 eV, is well under HSE06's, 1.29, but HSE06 can overstate the gaps of such compounds, so either may be the nearer.", "The real crystal may be a metal, without these band edges.", "The remaining notes are on the crystal's structure and ground state.", "Another structure of this formula, one from the Materials Project in space group I4_1/a, lies 32 meV per atom below the crystal.", "Without a U, the gap in r²SCAN of a compound with moments on an open d shell can be several times too narrow.", "The ground state leaves out spin–orbit coupling, which is strong on Ru, and can change or remove the moments, and with them the order and any gap."], "on_the_method": {"known_error": "We have no test on magnets or on bands as narrow as its electrons', whose masses depend strongly on the functional, and whose real carriers often hop as small polarons."}}, "run_times": {"this_property": ["r²SCAN single point with band energies, 6 runs (12 atoms, 280 k-points, spin-polarised): from 36 s (bands at 2 k-points) to 2.1 min (bands at 320 k-points) on 16 vCPUs (Intel Xeon), summing to 7.5 min.", "BoltzTraP2, band interpolation and Boltzmann transport (12 atoms, 10 bands, 698 irreducible k-points): 24 s on 4 vCPUs (AMD EPYC).", "Together these used 2.0 vCPU-hours."]}}